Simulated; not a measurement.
{"formula": "C6H4Cl2CuN2", "space_group": "P2_1/c", "property": "effective masses", "method": {"name": "r²SCAN+rVV10 without spin–orbit coupling or phonons, as the bare bands' conductivity masses, averaged over each edge's carriers at 300 K", "program": "The DFT code and BoltzTraP2 26.3.1"}, "notes": ["A carrier's mass is the harmonic mean over directions.", "The distance to the next band is the least at one k-point, among the states within 0.1 eV of the edge.", "A density-of-states mass is that of one band with both spins which would hold as many carriers.", "The moments are held in their order, which a real crystal may have lost at 300 K. Another order, even of nearly the same energy, can halve or double a heavy mass.", "Values are capped at 50 mₑ. A heavier mass is only rough, and the interpolation's noise can make it far too light.", "Coordinates of k are in the reciprocal axes of the conventional cell.", "The remaining notes are on the crystal's structure and ground state.", "r²SCAN binds monovalent Cu in halides too weakly against divalent Cu and the metal, by 0.3 to 0.5 eV for each Cu atom in our tests against measurement. So it makes the real CuCl, CuBr and CuI unstable, and halides with less Cu too stable.", "Without a U, the gap in r²SCAN+rVV10 of a compound with moments on an open d shell can be several times too narrow.", "r²SCAN+rVV10 can choose the wrong magnetic order, or give one to a crystal that really has none."], "caution": "Some of these results are doubtful; see the notes after them.", "structure": {"cell": {"a": 3.722, "b": 26.957, "c": 8.213, "beta": 108.43}, "sites": [["Cu", "4e", 0.1896, 0.0579, 0.0422], ["C", "4e", 0.2109, 0.6927, 0.8222], ["C", "4e", 0.2858, 0.1492, 0.2377], ["C", "4e", 0.2736, 0.6105, 0.9555], ["C", "4e", 0.3539, 0.6612, 0.968], ["C", "4e", 0.4212, 0.181, 0.376], ["C", "4e", 0.4268, 0.5814, 0.0993], ["N", "4e", 0.1001, 0.7185, 0.7046], ["N", "4e", 0.3588, 0.1004, 0.2505], ["H", "4e", 0.1149, 0.1627, 0.1131], ["H", "4e", 0.0982, 0.5942, 0.837], ["H", "4e", 0.3519, 0.22, 0.3622], ["H", "4e", 0.3775, 0.5418, 0.0959], ["Cl", "4e", 0.0482, 0.0018, 0.8166], ["Cl", "4e", 0.4614, 0.6045, 0.581]], "relaxed_in": "r²SCAN+rVV10", "starting_structure": "a measured one from the Crystallography Open Database"}, "values": {"electron_mass_mₑ": 7.8, "electron_masses_by_direction_mₑ": {"at 3° from c": 3.7, "at 3° from the normal to the bc plane": 8.4, "along b": "over 50"}, "electron_density_of_states_mass_mₑ": 3.9, "effective_density_of_conduction_states_at_300_K_per_cm3": 1.9e+20, "conduction_bottom_at": "zone-boundary point k = (0.5, 0.5, −0.5)", "distance_to_the_next_conduction_band_of_its_spin_eV": 0.0, "distance_to_the_conduction_bottom_of_the_other_spin_eV": 1.15, "hole_mass_mₑ": 3.2, "hole_masses_by_direction_mₑ": {"along a": 1.1, "normal to the ab plane": "over 50", "along b": "over 50"}, "hole_density_of_states_mass_mₑ": 3.7, "effective_density_of_valence_states_at_300_K_per_cm3": 1.8e+20, "valence_top_at": "Γ", "distance_to_the_next_valence_band_of_its_spin_eV": 0.0, "distance_to_the_valence_top_of_the_other_spin_eV": 0.14}, "ground_state": {"method": "r²SCAN+rVV10", "program": "dft", "energy_above_hull_meV_per_atom": 283, "magnetic_order": "ferromagnetic", "kind_of_order_is_decided_in_this_method": false}, "notes_on_the_results": {"notes": ["Electrons, whose edge lies at the zone-boundary point k = (0.5, 0.5, −0.5): 3.74 mₑ at 3° from c, 8.43 at 3° from the normal to the bc plane and 1200 along b, with a harmonic mean of 7.75. Their density-of-states mass, that of one band with both spins which would hold as many carriers as all their valleys do, is 3.85 mₑ. Two bands of one spin meet at the edge, to within 5 meV. The other spin's edge lies about 1.15 eV higher.", "Holes, whose edge lies at Γ: 1.09 mₑ along a, 100 normal to the ab plane and 11000 along b, with a harmonic mean of 3.22. Their density-of-states mass, that of one band with both spins which would hold as many carriers as all their valleys do, is 3.67 mₑ. Two bands of one spin meet at the edge, to within 5 meV. The other spin's edge lies about 0.14 eV lower.", "HSE06 puts the conduction bottom at zone-boundary point k = (0.5, 0, −0.5), so the electrons' masses may differ from these.", "HSE06 puts the valence top at zone-boundary point k = (0, 0, 0.5), so the holes' masses may differ from these.", "The gap of these bands, 1.03 eV, is well under HSE06's, 3.00, but HSE06 can overstate the gaps of such compounds, so either may be the nearer.", "The remaining notes are on the crystal's structure and ground state.", "The magnetic order is undecided, since the lowest states are too close to rank with confidence.", "The gap depends on the order: in r²SCAN+rVV10 and on the same k-points, another state, with opposed spins and no net moment, has a gap that is 0.23 eV wider."], "on_the_method": {"known_error": "We have no test on magnets or on bands as narrow as its electrons' and holes', whose masses depend strongly on the functional, and whose real carriers often hop as small polarons."}}, "run_times": {"this_property": ["r²SCAN+rVV10 single point with band energies, 8 runs (60 atoms, 60 k-points, spin-polarised): from 49 s (bands at 2 k-points) to 3.1 min (bands at 160 k-points) on 16 vCPUs (AMD EPYC), summing to 19 min.", "BoltzTraP2, band interpolation and Boltzmann transport (60 atoms, 14 bands, 311 irreducible k-points): 4 s on 4 vCPUs (AMD EPYC).", "Together these used 5.0 vCPU-hours."]}}